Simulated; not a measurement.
{"material": "amorphous SiO₂/largely crystalline HfO₂ with an oxide layer of Be", "family": "dipole layers between amorphous silica and largely crystalline hafnia", "design": {"dopant": "Be", "codopant": null, "share": 50}, "added_cations_1e14_per_cm2": {"Be": 7.26}, "method": "Learned potentials made this structure. NEP89 quenched the two films, and PET-MAD relaxed them, and then, with every mass set to 25 u, melted the middle of the stack at 5000 K, held it at 3200 K for 4.5 ps, cooled it to 1400 K in 9 ps and then to 100 K, and relaxed it. r²SCAN at 500 eV (PAW, Γ point, dipole correction) then relaxed it for up to 12 steps, towards 0.12 eV/Å. Atoms tagged 0 stayed where the potentials put them, and those tagged 2 moved as one body. The undoped stacks' and crystalline oxides' values were calculated beforehand in the DFT code, with the same PAW files. A threshold shift is the vacuum step of a blank, which is the same stack with a layer of HfO₂, less this stack's.", "check_against_measurements": "This method missed its check: for six elements, differences between mean shifts were 0.32 V off, where 0.25 was allowed and predicting no change gives 0.44. That supports a large change's direction, and not its size. The other quantities are unchecked. No measured shift was compared for Be.", "limits": "There is no silicon channel, gate metal or fixed charge, and the layer was put at the interface by hand. The potentials have no explicit long-range electrostatics. PET-MAD's energies favour large dipoles more than r²SCAN's do, so it probably exaggerates differences between layers. The slab's free faces can set its gap. The melt's height is fixed by an assumed volume for each oxide, which the added thickness mostly repeats.", "note": "This is one small glass. Its step scatters from glass to glass by 0.6 to 1.2 V, depending on the layer, so only the mean of many is a prediction. A state's shares are as the DFT code divides it among the atoms, and another division would give other shares.", "zero_of_the_shifts": "The blank only adds HfO₂ to HfO₂, which should shift nothing, yet its vacuum step lies 0.26 ± 0.05 V from that of the stack with no layer, for an unknown cause. So the zero of these shifts is unsure by about that much, and those from the blank were mostly more negative than the measured ones.", "threshold_shift_of_all_cells_V": {"mean": 0.151, "standard_error": 0.078, "cells": 127, "mean_from_the_stack_with_no_layer": 0.411}, "r2SCAN": {"vacuum_step_hafnia_less_silica_eV": -1.124, "slab_gap_eV": 4.544, "highest_filled_state_shares": {"O": 0.95, "Si": 0.0, "Hf": 0.04, "Be": 0.0}, "lowest_empty_state_shares": {"O": 0.41, "Si": 0.0, "Hf": 0.58, "Be": 0.01}, "threshold_shift_V": -0.521, "largest_force_left_eV_per_angstrom": 0.107, "dopants": {"Be": {"effective_coordination_number": 3.04, "oxygen_bond_angstrom": 1.576, "share_of_its_oxygens_on_Si": 0.6, "share_of_its_oxygens_on_Hf": 0.45}}, "Si_O_Si_bridges": 41, "oxygens_on_one_Si": 15, "O_O_bonds": 0}, "structure_from_the_learned_potentials": {"cell_angstrom": [10.5, 10.5, 27.0], "elements": "O Si Si O O Si Si O O Si O O Si O O O O O Si O O O O O O O O O Si O O Si O O O Si Si O O O Si O O O Si O O Si O O Si Si Si O Si O O O O Si O O Si Si Si O Si Si O O O O O O Hf O Hf Hf O O O O Hf Hf O Hf O O O O O O Hf Hf O O Hf Hf O O Hf O O Hf Hf O O O O Hf Hf O O Hf O O Hf O O O O O Hf O O Hf O Hf O Hf O O O O Hf O O O Hf O O O O Hf O Be O O Be Be O Be O Be O O Be Be O Be", "tags": "0111010000010110100011110101010100000000111101111010001110010101110110011122112221212211122212112211221222211112112111221212121112222212112211211111111111111111", "positions_angstrom": [[0.079, 10.281, 7.539], [9.229, 2.101, 10.806], [8.209, 5.665, 10.561], [0.96, 3.689, 9.703], [1.404, 2.57, 7.336], [7.118, 3.675, 8.919], [5.028, 10.358, 6.904], [2.867, 2.865, 5.225], [10.083, 4.404, 7.559], [9.795, 4.608, 5.948], [2.537, 8.238, 8.308], [8.696, 0.139, 14.313], [1.362, 2.436, 5.714], [8.279, 9.491, 11.977], [6.183, 1.07, 10.408], [9.0, 10.304, 5.38], [8.172, 7.246, 10.67], [5.268, 10.115, 8.483], [1.043, 3.939, 8.135], [8.203, 4.44, 5.596], [8.602, 9.307, 9.273], [7.108, 5.088, 11.644], [3.656, 0.942, 13.266], [0.844, 8.554, 10.274], [4.459, 1.349, 6.6], [1.948, 9.741, 12.326], [0.972, 0.906, 5.324], [3.947, 10.208, 10.838], [0.024, 10.211, 5.902], [4.5, 5.426, 11.874], [4.045, 9.175, 6.371], [7.941, 0.236, 12.943], [6.815, 3.069, 7.38], [0.403, 8.743, 5.381], [2.076, 5.134, 7.74], [9.358, 0.05, 8.592], [3.682, 5.298, 7.962], [0.218, 3.483, 5.187], [10.279, 6.094, 5.498], [7.656, 1.917, 5.261], [5.713, 4.31, 11.417], [2.124, 4.642, 11.659], [2.0, 5.292, 16.266], [2.276, 1.719, 11.181], [0.621, 7.326, 6.121], [3.899, 5.523, 9.527], [5.597, 2.95, 12.31], [5.367, 10.258, 10.079], [6.2, 8.916, 10.507], [2.228, 7.192, 5.91], [1.509, 8.324, 11.763], [4.264, 2.882, 6.071], [7.805, 0.562, 6.125], [8.265, 0.832, 7.67], [2.957, 0.478, 11.889], [5.764, 3.76, 9.862], [7.702, 5.209, 9.046], [6.435, 10.212, 6.121], [4.238, 3.925, 7.329], [3.501, 10.496, 16.822], [4.31, 6.599, 7.209], [1.478, 6.226, 9.896], [3.308, 7.849, 6.919], [2.949, 5.778, 10.791], [1.197, 7.625, 8.989], [9.893, 0.962, 9.85], [7.058, 3.302, 5.809], [7.804, 8.778, 10.594], [4.198, 1.263, 16.057], [5.545, 3.432, 5.192], [0.199, 7.421, 7.705], [6.35, 0.638, 13.114], [7.085, 8.761, 16.062], [4.518, 7.167, 18.157], [4.302, 3.659, 20.287], [0.42, 3.661, 21.762], [5.869, 8.841, 17.698], [3.221, 7.027, 16.57], [5.717, 5.414, 19.804], [3.188, 5.408, 19.999], [2.862, 0.157, 21.81], [8.191, 1.571, 11.961], [6.966, 1.908, 21.388], [0.51, 5.544, 17.666], [8.439, 5.409, 20.0], [6.966, 8.907, 21.388], [1.672, 2.734, 16.521], [9.614, 8.884, 16.221], [3.352, 3.729, 14.465], [8.111, 7.157, 21.811], [5.671, 3.662, 21.759], [5.715, 1.911, 19.802], [5.092, 1.88, 14.219], [1.717, 8.906, 21.389], [10.382, 2.791, 11.773], [0.602, 7.504, 12.801], [1.716, 5.407, 21.39], [4.303, 7.159, 20.289], [10.076, 3.788, 18.152], [8.285, 2.905, 9.77], [1.716, 1.908, 21.388], [0.421, 0.161, 21.761], [2.953, 7.292, 11.588], [9.554, 3.658, 20.288], [9.553, 7.16, 20.288], [0.42, 7.163, 21.764], [0.466, 1.912, 19.804], [9.234, 1.972, 16.357], [6.938, 0.147, 17.844], [8.361, 7.21, 16.547], [5.964, 5.251, 17.678], [3.189, 8.908, 20.0], [9.738, 7.146, 18.15], [7.829, 3.45, 15.568], [8.112, 0.157, 21.81], [4.605, 3.631, 18.144], [8.36, 0.087, 16.302], [6.738, 1.574, 15.708], [2.861, 7.155, 21.812], [3.188, 1.91, 19.998], [5.855, 3.701, 14.86], [8.438, 8.909, 19.999], [0.931, 6.487, 14.472], [2.862, 3.658, 21.813], [1.819, 7.164, 18.062], [9.552, 0.159, 20.286], [9.881, 0.085, 18.066], [5.75, 1.931, 17.633], [7.06, 3.462, 17.631], [4.302, 0.159, 20.287], [5.67, 0.163, 21.76], [0.468, 5.413, 19.805], [8.439, 1.91, 19.998], [5.67, 7.162, 21.763], [0.618, 8.853, 17.54], [0.467, 8.912, 19.804], [2.963, 6.242, 13.976], [1.599, 7.988, 15.715], [6.967, 5.407, 21.389], [5.717, 8.912, 19.805], [4.405, 0.145, 18.2], [8.881, 3.649, 13.993], [8.112, 3.657, 21.812], [0.301, 1.971, 17.596], [7.01, 7.126, 18.037], [1.341, 2.839, 11.029], [9.675, 5.228, 10.989], [0.883, 4.501, 13.811], [10.142, 3.691, 13.18], [2.269, 3.802, 15.664], [7.462, 5.441, 16.15], [0.574, 5.022, 10.555], [4.692, 5.661, 16.093], [3.78, 6.555, 12.771], [1.919, 10.466, 17.16], [10.017, 6.058, 15.884], [4.598, 4.542, 15.033], [2.392, 4.491, 13.358], [4.112, 9.024, 16.356], [6.42, 1.672, 11.757]]}, "structure_after_r2SCAN": {"cell_angstrom": [10.5, 10.5, 27.0], "elements": "O Si Si O O Si Si O O Si O O Si O O O O O Si O O O O O O O O O Si O O Si O O O Si Si O O O Si O O O Si O O Si O O Si Si Si O Si O O O O Si O O Si Si Si O Si Si O O O O O O Hf O Hf Hf O O O O Hf Hf O Hf O O O O O O Hf Hf O O Hf Hf O O Hf O O Hf Hf O O O O Hf Hf O O Hf O O Hf O O O O O Hf O O Hf O Hf O Hf O O O O Hf O O O Hf O O O O Hf O Be O O Be Be O Be O Be O O Be Be O Be", "tags": "0111010000010110100011110101010100000000111101111010001110010101110110011122112221212211122212112211221222211112112111221212121112222212112211211111111111111111", "positions_angstrom": [[0.079, 10.281, 7.539], [9.138, 2.068, 10.793], [8.263, 5.631, 10.553], [0.984, 3.646, 9.696], [1.404, 2.57, 7.336], [7.1, 3.691, 8.904], [5.028, 10.358, 6.904], [2.867, 2.865, 5.225], [10.083, 4.404, 7.559], [9.795, 4.608, 5.948], [2.537, 8.238, 8.308], [8.677, 0.127, 14.225], [1.362, 2.436, 5.714], [8.253, 9.466, 11.928], [6.117, 1.032, 10.392], [9.0, 10.304, 5.38], [8.263, 7.218, 10.644], [5.268, 10.115, 8.483], [1.043, 3.939, 8.135], [8.203, 4.44, 5.596], [8.612, 9.298, 9.252], [7.119, 5.1, 11.616], [3.603, 0.984, 13.142], [0.836, 8.574, 10.239], [4.459, 1.349, 6.6], [1.897, 9.72, 12.33], [0.972, 0.906, 5.324], [3.94, 10.072, 10.837], [0.024, 10.211, 5.902], [4.5, 5.469, 11.87], [4.045, 9.175, 6.371], [7.872, 0.199, 12.891], [6.815, 3.069, 7.38], [0.403, 8.743, 5.381], [2.076, 5.134, 7.74], [9.358, 0.05, 8.592], [3.682, 5.298, 7.962], [0.218, 3.483, 5.187], [10.279, 6.094, 5.498], [7.656, 1.917, 5.261], [5.711, 4.341, 11.394], [2.112, 4.734, 11.639], [1.953, 5.287, 16.052], [2.233, 1.565, 10.992], [0.621, 7.326, 6.121], [3.911, 5.551, 9.519], [5.589, 2.959, 12.244], [5.355, 10.189, 10.073], [6.215, 8.846, 10.452], [2.228, 7.192, 5.91], [1.494, 8.308, 11.724], [4.264, 2.882, 6.071], [7.805, 0.562, 6.125], [8.265, 0.832, 7.67], [2.929, 0.399, 11.814], [5.748, 3.802, 9.832], [7.74, 5.198, 9.035], [6.435, 10.212, 6.121], [4.238, 3.925, 7.329], [3.456, 10.479, 16.678], [4.31, 6.599, 7.209], [1.49, 6.232, 9.894], [3.308, 7.849, 6.919], [2.985, 5.839, 10.789], [1.199, 7.617, 8.982], [9.888, 0.975, 9.841], [7.058, 3.302, 5.809], [7.818, 8.727, 10.552], [4.132, 1.259, 15.924], [5.545, 3.432, 5.192], [0.199, 7.421, 7.705], [6.279, 0.583, 13.045], [7.033, 8.733, 15.905], [4.509, 7.141, 17.977], [4.297, 3.619, 20.124], [0.415, 3.622, 21.598], [5.833, 8.805, 17.536], [3.223, 7.02, 16.355], [5.712, 5.374, 19.641], [3.183, 5.369, 19.836], [2.857, 0.118, 21.646], [8.106, 1.548, 11.928], [6.96, 1.868, 21.224], [0.504, 5.516, 17.5], [8.434, 5.37, 19.836], [6.961, 8.868, 21.224], [1.533, 2.728, 16.217], [9.554, 8.855, 16.099], [3.345, 3.737, 14.238], [8.106, 7.118, 21.648], [5.666, 3.622, 21.596], [5.71, 1.872, 19.638], [5.052, 1.869, 14.138], [1.712, 8.867, 21.226], [10.359, 2.676, 11.723], [0.584, 7.415, 12.687], [1.711, 5.368, 21.226], [4.298, 7.12, 20.125], [10.074, 3.759, 17.99], [8.231, 2.874, 9.751], [1.711, 1.868, 21.224], [0.416, 0.122, 21.597], [2.971, 7.342, 11.569], [9.548, 3.619, 20.124], [9.548, 7.121, 20.124], [0.415, 7.124, 21.6], [0.461, 1.873, 19.64], [9.173, 1.939, 16.244], [6.902, 0.11, 17.718], [8.328, 7.18, 16.386], [5.947, 5.223, 17.527], [3.184, 8.868, 19.836], [9.72, 7.093, 17.98], [7.801, 3.41, 15.458], [8.107, 0.118, 21.647], [4.585, 3.591, 17.99], [8.327, 0.05, 16.212], [6.695, 1.536, 15.584], [2.856, 7.116, 21.648], [3.183, 1.871, 19.835], [5.82, 3.674, 14.771], [8.433, 8.87, 19.836], [0.971, 6.471, 14.392], [2.857, 3.618, 21.65], [1.811, 7.119, 17.88], [9.547, 0.12, 20.123], [9.855, 0.06, 17.912], [5.722, 1.906, 17.498], [7.041, 3.423, 17.5], [4.296, 0.12, 20.123], [5.665, 0.124, 21.597], [0.462, 5.374, 19.642], [8.433, 1.87, 19.834], [5.665, 7.122, 21.599], [0.589, 8.815, 17.387], [0.462, 8.872, 19.64], [3.088, 6.603, 14.095], [1.489, 7.996, 15.602], [6.962, 5.368, 21.226], [5.712, 8.872, 19.641], [4.375, 0.111, 18.042], [8.88, 3.589, 13.887], [8.107, 3.618, 21.648], [0.285, 1.947, 17.41], [6.999, 7.105, 17.883], [1.145, 2.497, 10.768], [9.712, 5.147, 10.989], [0.962, 4.29, 13.811], [10.167, 3.56, 13.147], [2.001, 3.821, 15.276], [7.448, 5.395, 16.015], [0.655, 4.97, 10.622], [4.669, 5.602, 15.976], [3.8, 6.649, 12.802], [1.881, 10.458, 17.036], [9.996, 6.034, 15.7], [4.556, 4.511, 14.906], [2.338, 4.161, 13.103], [4.061, 9.019, 16.19], [6.358, 1.651, 11.72]]}, "run_times": ["melt and quench of 2 cells with the learned potential PET-MAD, 64 runs (160 atoms): 2,552 to 5,423 s each on 4 vCPUs (AMD EPYC, Intel Xeon).", "r²SCAN relaxation, 127 runs (160 atoms): 100 to 763 s each on 16 vCPUs (AMD EPYC, Intel Xeon).", "HSE06 single point, 4 runs (160 atoms): 381 to 795 s each on 16 vCPUs (AMD EPYC, Intel Xeon)."]}